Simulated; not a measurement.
{"formula": "V3PtC", "space_group": "Pm-3m", "property": "relaxed structure and formation energy", "method": {"name": "r²SCAN", "program": "dft", "known_error": "On magnetic metals in our tests, it missed measured formation enthalpies by 0.08 eV per atom and volumes by 2% on average. Its competing phases and elements may have used any of our builds. Put on one zero, their energies agreed within 0.13 meV per atom in nine of ten, but about one magnetic run in fifty ended in another state."}, "notes": ["A learned potential took the relaxation's first steps, and DFT finished it. No distortion of lower symmetry was looked for, except any that an order of spins or orbitals brings, so the crystal may be unstable against one.", "The values with spin–orbit coupling rest on a further run, with no atom moved and the spins started along c. All the others leave it out.", "The hull is built from a list of measured and predicted phases of these elements, in the same method. Most of those were relaxed by a learned potential and then loosely by DFT, which in a few left the potential's cell as it was.", "In our tests the cohesive energies of 22 transition metals missed by 0.4 eV per atom on average, and a compound carries its elements' errors in proportion.", "The states at the Fermi level are averaged over about 0.1 eV.", "The formation energy is relative to bcc V, fcc Pt and graphite.", "Our list of phases has no other structure of this formula, so none was compared.", "r²SCAN can give a metal moments that are too large, or that the real one lacks, and can choose the wrong order."], "caution": "Some of these results are doubtful; see the notes after them.", "values": {"formation_energy_eV_per_atom": -0.544, "energy_above_hull_meV_per_atom": 70, "cohesive_energy_eV_per_atom": 6.01, "band_gap_eV": 0.0, "states_at_fermi_level_per_eV_per_atom": 0.57, "unenhanced_sommerfeld_coefficient_mJ_per_K2_per_mol_of_atoms": 1.35, "density_g_per_cm3": 9.6, "volume_Å3_per_atom": 12.45, "magnetic_order": "antiferromagnetic", "kind_of_order_is_decided_in_this_method": true, "net_moment_μB_per_formula_unit": 0.0, "formation_energy_with_spin_orbit_eV_per_atom": -0.544, "band_gap_with_spin_orbit_eV": 0.0, "states_at_fermi_level_with_spin_orbit_per_eV_per_atom": 0.6, "dimensions_of_bonding": 3, "is_polar": false, "nearest_neighbours_Å": {"V–C": 1.98, "V–Pt": 2.8}, "neighbours": {"V": "2 C at 1.98 Å (180° apart), 8 V at 2.80 Å and 4 Pt at 2.80 Å", "Pt": "12 V at 2.80 Å [cuboctahedron]", "C": "6 V at 1.98 Å [CV₆ octahedron]"}, "shortest_distances_of_other_pairs_Å": {"Pt–Pt": 3.96}, "lowest_mixture_of_other_formulas": [{"formula": "V2C", "space_group": "Pnma", "share_of_atoms": 0.6, "formation_energy_eV_per_atom": -0.572, "structure_is_by_analogy": true}, {"formula": "VPt", "space_group": "Pmma", "share_of_atoms": 0.4, "formation_energy_eV_per_atom": -0.678, "structure_is_from": "the Materials Project"}], "energy_above_that_mixture_meV_per_atom": 70}, "structure": {"cell": {"a": 3.963}, "sites": [["V", "3c", 0, 0.5, 0.5], ["Pt", "1a", 0, 0, 0], ["C", "1b", 0.5, 0.5, 0.5]], "relaxed_in": "r²SCAN", "before_relaxation": {"source": "a calculated one from the Alexandria database", "space_group": "Pm-3m", "cell": {"a": 3.967}, "sites": [["V", "3c", 0, 0.5, 0.5], ["Pt", "1a", 0, 0, 0], ["C", "1b", 0.5, 0.5, 0.5]]}}, "notes_on_the_results": {"notes": ["The V₂C in the mixture lies 9 meV per atom below a measured form, which is in space group Pbcn (COD 1533881).", "In its magnetic order, a distortion shifts atoms by up to 0.02 Å, which is averaged out in the structure that is given."]}, "run_times": {"relaxation_and_ground_state": ["The learned potential PET-OMat, first guess at the structure, which DFT may not use (5 atoms): 11 s on 4 vCPUs (AMD EPYC).", "r²SCAN single point, 11 runs: from 4 s (5 atoms, 864 k-points, spin-polarised, light settings) to 25 s (10 atoms, 432 k-points, spin-polarised, light settings) on 4 vCPUs, summing to 1.9 min.", "r²SCAN single point (10 atoms, 1,024 k-points, spin-polarised): 14 s on 16 vCPUs (AMD EPYC).", "r²SCAN relaxation (5 atoms, 686 k-points, spin-polarised, 5 steps): 12 s on 4 vCPUs (Intel Xeon).", "r²SCAN relaxation, 2 runs (10 atoms, spin-polarised): 9 s (7×7×7 k-mesh, 4 steps) and 13 s (294 k-points, 5 steps) on 16 vCPUs (AMD EPYC).", "r²SCAN single point with band energies (10 atoms, 1,024 k-points, bands at 178 k-points, spin-polarised): 24 s on 16 vCPUs (AMD EPYC).", "r²SCAN single point with density of states (10 atoms, 144 k-points, 1,152-point k-mesh for the density of states, spin-polarised): 10 s on 16 vCPUs (AMD EPYC).", "r²SCAN+SOC single point with density of states (10 atoms, 144 k-points, 1,152-point k-mesh for the density of states): 25 s on 16 vCPUs (AMD EPYC).", "Together these used 35 vCPU-minutes."]}}